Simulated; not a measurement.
{"formula": "LuB2", "space_group": "P6/mmm", "property": "relaxed structure and ground state", "method": {"name": "vdW-DF3-opt2", "program": "VASP 6.6.1", "in_general": "The crystal is relaxed with density functional theory in VASP, a plane-wave PAW code, using vdW-DF3-opt2, a nonlocal van der Waals functional, with spin. DFT starts from a learned potential's guess (PET-MAD or PET-OMat) where that lies near the starting structure, and from the starting structure too where the guess goes far. A few collinear magnetic orders are tried wherever a moment survives, and the relaxation keeps the starting symmetry unless such an order lowers it. All this is at 0 K, for perfectly ordered crystals, without zero-point energy, spin–orbit coupling or a Hubbard U. VASP gives the energies, forces and stresses, and our own optimiser moves the atoms and the cell, with the stress corrected for the finite cutoff."}, "structure": {"cell": {"a": 3.22, "c": 3.683}, "sites": [["Lu", "1a", 0, 0, 0], ["B", "2d", "1/3", "2/3", 0.5]], "relaxed_in": "vdW-DF3-opt2", "starting_structure": "a measured one from the Crystallography Open Database", "before_relaxation": {"space_group": "P6/mmm", "cell": {"a": 3.244, "c": 3.706}, "sites": [["Lu", "1a", 0, 0, 0], ["B", "2d", "1/3", "2/3", 0.5]]}}, "values": {"volume_Å3_per_atom": 11.02, "density_g_per_cm3": 9.87, "formation_energy_eV_per_atom": -0.729, "band_gap_eV": 0.0, "magnetic_order": "none"}, "measured": ["Measured at an unlisted temperature: a = 3.244 Å and c = 3.706 Å (High Temperatures-High Pressures 22, 453, 1990; COD 1510749). The relaxed volume is 2.1% smaller."], "notes_on_the_results": {"notes": ["Relaxed LuB₂: space group P6/mmm, 3 atoms in the primitive cell, 11.02 Å³ per atom, 9.87 g/cm³", "Neighbours: Lu has 12 B at 2.62 Å and 6 Lu at 3.22 Å. B has 3 B at 1.86 Å and 6 Lu at 2.62 Å.", "Formation energy: −0.729 eV per atom, from hcp Lu (space group P6_3/mmc) and α-rhombohedral B (space group R-3m).", "Magnetism: no moments. No lower state came from starting with parallel spins.", "Band gap (vdW-DF3-opt2): none, so it is a metal. The density of states at the Fermi level, averaged over about 0.1 eV, is 0.30 per eV per atom."]}, "run_times": {"this_calculation": ["VASP, vdW-DF3-opt2 single point, 3 runs (3 atoms, light settings): from 15 s (900 k-points) to 32 s (900 k-points, spin-polarised) on 16 vCPUs, summing to 67 s.", "The learned potential PET-OMat, finite-difference Hessian to precondition DFT's relaxation, 2 runs (3 atoms): 10 s each on 4 vCPUs (AMD EPYC).", "VASP, vdW-DF3-opt2 relaxation, 2 runs (3 atoms, 3 steps): 43 s (648 k-points) and 90 s (4,335 k-points) on 16 vCPUs.", "VASP, vdW-DF3-opt2 single point with band energies (3 atoms, 1,584 k-points, bands at 248 k-points): 38 s on 16 vCPUs (Intel Xeon).", "Together these used 65 vCPU-minutes."]}}